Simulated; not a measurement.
{"formula": "Y3FeIn2Al3", "space_group": "P-62m", "property": "magnetic ground state among collinear orders", "method": {"name": "r²SCAN", "program": "dft", "known_error": "On metals of V to Ni other than oxides and halides in our tests, it told rightly whether a magnet has a net moment or is an antiferromagnet in 82 of 96, made strong magnets' net moments 14% too large on average, and gave moments to 13 of 22 that have no magnetic order. Its competing phases and elements may have used any of our builds. Put on one zero, their energies agreed within 0.13 meV per atom in nine of ten, but about one magnetic run in fifty ended in another state."}, "notes": ["The moments are spins alone, and a site's is that within a sphere whose radius is about 0.4 of its atom's shortest bond.", "r²SCAN puts the magnetic metals Cr, Fe and Co too low in energy beside many of their compounds, so one that has been made can seem unstable, most of all where that element is among its competing phases.", "Plain r²SCAN's moments in the antiferromagnetic metals that we tested were about right where the measured ones are large, but 1 to 2 μB too high where those are about 2 μB or less. Plain r²SCAN also gives moments, small or large, to many metals that have no magnetic order."], "caution": "Some of these results are doubtful; see the notes after them.", "values": {"magnetic_order": "antiferromagnetic", "kind_of_order_is_decided_in_this_method": true, "net_moment_μB_per_formula_unit": 0.0, "site_moments_μB": {"Y": [0.04, -0.04, 0.0], "Fe": [2.41, -2.41], "Al": [0.04, -0.04]}, "list_of_orders_from_another_structure_or_filling": [{"order": "the ground state's order (spins opposed in none of the Fe–Fe pairs at 4.37 Å and 2/3 at 7.19 Å)", "energy_meV_per_magnetic_atom": -148}, {"order": "spins opposed in all of the Fe–Fe pairs at 4.37 Å and 2/3 at 7.19 Å", "energy_meV_per_magnetic_atom": -148}, {"order": "spins opposed in all of the Fe–Fe pairs at 4.37 Å and none at 7.19 Å", "energy_meV_per_magnetic_atom": -65}, {"order": "parallel spins", "energy_meV_per_magnetic_atom": 0}]}, "structure": {"cell": {"a": 7.187, "c": 4.378}, "sites": [["Y", "3f", 0.4021, 0, 0], ["Fe", "1a", 0, 0, 0], ["In", "2d", "1/3", "2/3", 0.5], ["Al", "3g", 0.7753, 0, 0.5]], "relaxed_in": "r²SCAN", "starting_structure": "a calculated one from the Alexandria database"}, "ground_state": {"method": "r²SCAN", "program": "dft", "energy_above_hull_meV_per_atom": 69}, "notes_on_the_results": {"notes": ["By their coarse meshes of k-points, the list's energies can be several meV off.", "Spins are parallel out to 4.38 Å, and opposed in 2/3 of the Fe–Fe pairs at 7.19 Å and in 2/3 at 8.42 Å. The spins form alternating (100) layers, 6.2 Å apart.", "This is the lowest state found from five collinear starts. The list's distances and energies, per Fe, are from rougher runs with fewer k-points, on the structure to which parallel spins first relaxed. With the two compared states relaxed and with the full k-points, this state lies 21 meV per Fe below parallel spins. The list leaves out the state without moments, which lies at +489.", "Parallel spins gain 140 meV per Fe by a distortion that changes the crystal's symmetry, to which an opposed order led, and the comparison allows for that.", "In its magnetic order, a distortion shifts atoms by up to 0.04 Å, which is averaged out in the structure that is given.", "The list is from before parallel spins gained 140 meV per Fe, so its differences hold much of that gain, and aren't couplings of the spins."]}}